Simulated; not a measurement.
{"material": "amorphous SiO₂/largely crystalline HfO₂ with an oxide layer of 75% Sr and 25% Ho", "family": "dipole layers between amorphous silica and largely crystalline hafnia", "design": {"dopant": "Sr", "codopant": "Ho", "share": 25}, "added_cations_1e14_per_cm2": {"Ho": 1.81, "Sr": 5.44}, "method": "Learned potentials made this structure. NEP89 quenched the two films, and PET-MAD relaxed them, and then, with every mass set to 25 u, melted the middle of the stack at 5000 K, held it at 3200 K for 4.5 ps, cooled it to 1400 K in 9 ps and then to 100 K, and relaxed it. r²SCAN in our DFT code at 500 eV (PAW, Γ point, dipole correction) then relaxed it for up to 12 steps, towards 0.12 eV/Å. Atoms tagged 0 stayed where the potentials put them, and those tagged 2 moved as one body. The undoped stacks' and crystalline oxides' values were calculated beforehand in our DFT code, with the same PAW files. A threshold shift is the vacuum step of a blank, which is the same stack with a layer of HfO₂, less this stack's. The learned potential is poor for open 4f shells, so it melted Y in place of Ho, and only the DFT relaxation tells the two apart. There Ho is trivalent, with its 4f electrons held in the core, so their levels are left out of the gap.", "check_against_measurements": "This method missed its check: for six elements, differences between mean shifts were 0.32 V off, where 0.25 was allowed and predicting no change gives 0.44. That supports a large change's direction, and not its size. The other quantities are unchecked. No measured shift was compared for Ho. Measured with Sr alone, in other stacks: the most negative of five caps of unknown dose (Kirsch et al., Applied Physics Letters, 2008), whose shifts were 0.25 to 0.6 V in size (Sivasubramani et al., VLSI Symposium 2007).", "limits": "There is no silicon channel, gate metal or fixed charge, and the layer was put at the interface by hand. The potentials have no explicit long-range electrostatics. PET-MAD's energies favour large dipoles more than r²SCAN's do, so it probably exaggerates differences between layers. The slab's free faces can set its gap. The melt's height is fixed by an assumed volume for each oxide, which the added thickness mostly repeats.", "note": "This is one small glass. Its step scatters from glass to glass by 0.6 to 1.2 V, depending on the layer, so only the mean of many is a prediction. A state's shares are as our DFT code divides it among the atoms, and another division would give other shares.", "caution": "Some of these results are doubtful; see the notes after them.", "zero_of_the_shifts": "The blank only adds HfO₂ to HfO₂, which should shift nothing, yet its vacuum step lies 0.26 ± 0.05 V from that of the stack with no layer, for an unknown cause. So the zero of these shifts is unsure by about that much, and those from the blank were mostly more negative than the measured ones.", "threshold_shift_of_all_cells_V": {"mean": -0.954, "standard_error": 0.081, "cells": 128, "mean_from_the_stack_with_no_layer": -0.689}, "r2SCAN": {"vacuum_step_hafnia_less_silica_eV": 0.458, "slab_gap_eV": 3.655, "highest_filled_state_shares": {"O": 0.95, "Si": 0.0, "Hf": 0.05, "Ho": 0.0, "Sr": 0.0}, "lowest_empty_state_shares": {"O": 0.63, "Si": 0.13, "Hf": 0.16, "Ho": 0.01, "Sr": 0.06}, "threshold_shift_V": -1.005, "largest_force_left_eV_per_angstrom": 0.116, "dopants": {"Ho": {"effective_coordination_number": 5.63, "oxygen_bond_angstrom": 2.27, "share_of_its_oxygens_on_Si": 0.4, "share_of_its_oxygens_on_Hf": 0.6}, "Sr": {"effective_coordination_number": 4.9, "oxygen_bond_angstrom": 2.492, "share_of_its_oxygens_on_Si": 0.61, "share_of_its_oxygens_on_Hf": 0.52}}, "Si_O_Si_bridges": 41, "oxygens_on_one_Si": 14, "O_O_bonds": 0}, "structure_from_the_learned_potentials": {"cell_angstrom": [10.5, 10.5, 29.0], "elements": "O O Si Si O O O O O Si O O O Si Si Si O O Si O Si O O Si O Si O Si O O O O O O O Si Si O Si O Si Si Si O O O Si Si O Si O O O O Si O O Si O O O O O O Si O O O O O Si O Hf O O O O Hf Hf Hf O O O O O Hf O Hf O Hf O O O O Hf Hf O O Hf O O O Hf Hf Hf O O O O Hf O O Hf O O Hf Hf O O O O O O O O Hf O Hf O O O O Hf O O O Hf Hf O Hf O O Hf O Ho Sr O O O Sr O Sr O Sr Sr O Sr O O Ho O", "tags": "01011100010100111110101100111011011000000010000101000001101110110101001122121222111121212111222212121112122211222112112212211112111212212221121211111111111111111", "positions_angstrom": [[4.548, 9.423, 6.15], [9.849, 3.538, 9.182], [1.286, 8.733, 8.759], [0.424, 2.399, 9.658], [2.584, 3.458, 16.198], [3.634, 0.368, 10.138], [8.358, 1.677, 8.32], [8.595, 7.397, 7.614], [8.01, 4.345, 7.426], [4.256, 6.681, 10.097], [7.079, 8.586, 5.661], [10.259, 1.485, 10.787], [4.397, 6.359, 8.537], [4.321, 5.8, 7.041], [6.578, 7.938, 13.598], [9.952, 1.033, 12.343], [8.749, 8.624, 9.881], [4.648, 1.692, 13.23], [9.138, 5.883, 11.427], [0.946, 1.65, 8.302], [9.349, 7.359, 9.013], [2.76, 8.645, 8.072], [5.966, 1.346, 9.565], [4.042, 2.721, 16.6], [8.089, 6.135, 5.434], [7.242, 4.876, 6.081], [9.455, 7.398, 12.007], [4.369, 1.692, 9.619], [0.815, 0.763, 13.143], [6.336, 0.711, 5.178], [5.767, 9.082, 14.375], [2.874, 6.082, 10.716], [6.229, 2.314, 7.218], [5.62, 6.584, 13.28], [4.015, 1.124, 16.256], [0.662, 1.818, 6.692], [0.393, 9.435, 6.085], [3.767, 2.085, 8.152], [6.037, 2.273, 5.62], [2.039, 2.406, 6.116], [8.977, 3.139, 7.889], [6.831, 1.205, 8.218], [3.244, 9.472, 10.829], [0.237, 0.528, 5.786], [6.647, 10.227, 7.597], [4.456, 2.57, 5.479], [3.451, 2.866, 6.735], [8.546, 8.709, 11.497], [1.895, 8.942, 5.643], [4.372, 3.002, 12.383], [9.952, 2.892, 6.607], [6.951, 3.549, 5.109], [3.434, 4.455, 7.017], [9.718, 8.455, 5.491], [8.378, 7.651, 6.026], [4.259, 2.846, 10.763], [1.659, 3.239, 10.259], [3.227, 8.516, 6.498], [7.063, 8.471, 12.083], [10.394, 5.027, 11.969], [3.189, 9.49, 12.418], [3.613, 6.975, 6.17], [5.65, 4.019, 12.677], [5.534, 5.924, 10.77], [6.135, 9.835, 6.1], [8.944, 6.018, 9.84], [0.512, 7.299, 8.936], [9.274, 9.996, 12.088], [0.296, 9.447, 7.698], [5.799, 5.492, 6.475], [6.147, 5.487, 12.187], [1.668, 9.216, 10.275], [1.57, 0.2, 22.362], [5.404, 8.955, 21.882], [10.145, 3.87, 17.462], [0.201, 0.204, 23.834], [1.721, 7.4, 20.286], [9.407, 1.95, 23.462], [1.569, 7.2, 22.36], [9.407, 8.949, 23.464], [3.059, 3.902, 12.844], [9.558, 10.295, 19.132], [6.494, 7.353, 20.227], [10.31, 9.236, 15.278], [5.45, 7.203, 23.841], [6.143, 5.503, 19.644], [8.261, 0.2, 23.89], [2.856, 6.892, 18.639], [2.681, 1.95, 22.078], [1.207, 7.938, 15.972], [1.325, 8.629, 18.018], [7.812, 7.356, 14.416], [0.202, 7.203, 23.835], [8.261, 3.701, 23.889], [4.154, 8.949, 23.466], [6.818, 7.201, 22.367], [6.373, 3.663, 20.312], [0.154, 5.456, 21.877], [0.272, 8.765, 19.778], [7.929, 1.951, 22.078], [4.046, 8.506, 18.574], [9.927, 6.8, 16.635], [8.138, 3.296, 17.38], [1.569, 3.701, 22.361], [5.546, 9.153, 19.673], [8.261, 7.2, 23.891], [5.45, 0.202, 23.839], [7.93, 5.452, 22.077], [3.792, 2.81, 18.287], [5.212, 2.038, 19.697], [7.932, 8.95, 22.078], [5.45, 3.702, 23.841], [4.153, 5.45, 23.467], [5.176, 3.564, 15.87], [1.287, 5.506, 18.503], [4.154, 1.949, 23.467], [7.832, 0.579, 18.514], [6.441, 2.14, 18.142], [0.155, 8.955, 21.878], [5.403, 5.455, 21.883], [6.79, 9.389, 18.117], [0.201, 3.702, 23.833], [3.009, 3.701, 23.889], [7.765, 5.138, 18.346], [1.364, 3.238, 20.02], [0.156, 1.612, 19.758], [4.384, 5.621, 18.899], [6.819, 0.2, 22.367], [1.324, 6.775, 14.321], [1.405, 0.061, 20.234], [8.152, 3.907, 15.556], [3.009, 0.2, 23.889], [1.818, 4.667, 11.507], [0.154, 1.955, 21.876], [2.683, 8.951, 22.074], [2.481, 9.521, 15.64], [9.406, 5.45, 23.463], [6.818, 3.701, 22.367], [5.403, 1.956, 21.883], [9.795, 5.849, 18.315], [1.132, 1.546, 17.896], [3.008, 7.2, 23.888], [1.656, 3.568, 18.044], [2.682, 5.451, 22.076], [3.98, 10.336, 14.322], [3.624, 5.427, 14.961], [8.87, 2.296, 19.172], [4.248, 8.273, 10.358], [4.237, 0.32, 19.507], [6.9, 2.29, 14.411], [8.357, 1.217, 16.635], [9.503, 5.566, 14.558], [6.656, 0.406, 20.247], [8.254, 8.649, 16.297], [0.084, 1.132, 15.465], [9.404, 7.391, 19.426], [0.889, 8.823, 12.969], [2.8, 6.778, 16.672], [8.944, 1.89, 13.216], [2.798, 10.388, 17.881], [7.777, 5.358, 12.141]]}, "structure_after_r2SCAN": {"cell_angstrom": [10.5, 10.5, 29.0], "elements": "O O Si Si O O O O O Si O O O Si Si Si O O Si O Si O O Si O Si O Si O O O O O O O Si Si O Si O Si Si Si O O O Si Si O Si O O O O Si O O Si O O O O O O Si O O O O O Si O Hf O O O O Hf Hf Hf O O O O O Hf O Hf O Hf O O O O Hf Hf O O Hf O O O Hf Hf Hf O O O O Hf O O Hf O O Hf Hf O O O O O O O O Hf O Hf O O O O Hf O O O Hf Hf O Hf O O Hf O Ho Sr O O O Sr O Sr O Sr Sr O Sr O O Ho O", "tags": "01011100010100111110101100111011011000000010000101000001101110110101001122121222111121212111222212121112122211222112112212211112111212212221121211111111111111111", "positions_angstrom": [[4.548, 9.423, 6.15], [9.857, 3.54, 9.172], [1.286, 8.733, 8.759], [0.462, 2.431, 9.652], [2.904, 3.431, 16.182], [3.63, 0.373, 10.109], [8.358, 1.677, 8.32], [8.595, 7.397, 7.614], [8.01, 4.345, 7.426], [4.309, 6.699, 10.1], [7.079, 8.586, 5.661], [10.36, 1.461, 10.75], [4.397, 6.359, 8.537], [4.321, 5.8, 7.041], [6.711, 7.952, 13.59], [9.999, 1.065, 12.314], [8.784, 8.641, 9.863], [4.767, 1.702, 13.218], [9.2, 5.888, 11.425], [0.946, 1.65, 8.302], [9.353, 7.357, 9.017], [2.76, 8.645, 8.072], [5.97, 1.349, 9.56], [4.366, 2.716, 16.587], [8.089, 6.135, 5.434], [7.242, 4.876, 6.081], [9.546, 7.408, 11.966], [4.374, 1.697, 9.621], [0.846, 0.82, 13.143], [6.336, 0.711, 5.178], [5.934, 9.118, 14.362], [2.957, 6.08, 10.762], [6.229, 2.314, 7.218], [5.728, 6.619, 13.273], [4.358, 1.118, 16.231], [0.662, 1.818, 6.692], [0.393, 9.435, 6.085], [3.767, 2.085, 8.152], [6.037, 2.273, 5.62], [2.039, 2.406, 6.116], [8.977, 3.139, 7.889], [6.831, 1.205, 8.218], [3.275, 9.483, 10.829], [0.237, 0.528, 5.786], [6.647, 10.227, 7.597], [4.456, 2.57, 5.479], [3.451, 2.866, 6.735], [8.635, 8.723, 11.484], [1.895, 8.942, 5.643], [4.439, 3.004, 12.385], [9.952, 2.892, 6.607], [6.951, 3.549, 5.109], [3.434, 4.455, 7.017], [9.718, 8.455, 5.491], [8.378, 7.651, 6.026], [4.282, 2.849, 10.764], [1.685, 3.315, 10.226], [3.227, 8.516, 6.498], [7.154, 8.484, 12.066], [10.459, 5.035, 11.96], [3.266, 9.532, 12.418], [3.613, 6.975, 6.17], [5.674, 4.074, 12.648], [5.62, 5.978, 10.744], [6.135, 9.835, 6.1], [8.954, 6.018, 9.841], [0.512, 7.299, 8.936], [9.371, 9.998, 12.074], [0.296, 9.447, 7.698], [5.799, 5.492, 6.475], [6.216, 5.52, 12.166], [1.696, 9.201, 10.275], [2.044, 0.199, 22.341], [5.879, 8.953, 21.862], [10.527, 3.882, 17.447], [0.676, 0.203, 23.814], [2.194, 7.409, 20.252], [9.881, 1.949, 23.441], [2.043, 7.199, 22.34], [9.881, 8.947, 23.444], [3.1, 3.856, 12.859], [9.982, 10.29, 19.201], [6.915, 7.352, 20.192], [10.561, 9.198, 15.233], [5.924, 7.202, 23.82], [6.518, 5.507, 19.646], [8.736, 0.199, 23.869], [3.264, 6.927, 18.573], [3.156, 1.949, 22.057], [1.502, 7.947, 15.966], [1.716, 8.65, 17.99], [7.966, 7.365, 14.371], [0.677, 7.202, 23.814], [8.736, 3.7, 23.868], [4.628, 8.948, 23.445], [7.293, 7.199, 22.346], [6.804, 3.664, 20.282], [0.629, 5.455, 21.856], [0.711, 8.752, 19.783], [8.404, 1.949, 22.058], [4.448, 8.539, 18.537], [10.225, 6.839, 16.632], [8.539, 3.289, 17.396], [2.044, 3.699, 22.34], [5.96, 9.153, 19.658], [8.735, 7.198, 23.87], [5.924, 0.201, 23.818], [8.405, 5.45, 22.057], [4.19, 2.808, 18.265], [5.651, 2.04, 19.687], [8.407, 8.948, 22.058], [5.925, 3.701, 23.82], [4.628, 5.449, 23.446], [5.457, 3.588, 15.825], [1.675, 5.551, 18.417], [4.629, 1.948, 23.447], [8.282, 0.567, 18.52], [6.868, 2.123, 18.117], [0.63, 8.954, 21.857], [5.878, 5.454, 21.862], [7.21, 9.391, 18.115], [0.676, 3.7, 23.812], [3.484, 3.7, 23.868], [8.153, 5.139, 18.337], [1.786, 3.26, 20.005], [0.587, 1.599, 19.771], [4.773, 5.64, 18.857], [7.293, 0.198, 22.346], [1.553, 6.782, 14.286], [1.882, 0.055, 20.181], [8.464, 3.863, 15.561], [3.484, 0.199, 23.868], [1.886, 4.677, 11.545], [0.629, 1.954, 21.855], [3.157, 8.95, 22.054], [2.656, 9.628, 15.618], [9.88, 5.449, 23.442], [7.292, 3.7, 22.346], [5.878, 1.954, 21.862], [10.158, 5.861, 18.306], [1.53, 1.556, 17.907], [3.483, 7.199, 23.867], [2.03, 3.596, 18.042], [3.156, 5.45, 22.056], [4.17, 10.354, 14.314], [3.87, 5.399, 14.927], [9.307, 2.287, 19.166], [4.28, 8.292, 10.338], [4.668, 0.331, 19.493], [7.096, 2.265, 14.491], [8.781, 1.172, 16.631], [9.701, 5.6, 14.575], [7.082, 0.406, 20.223], [8.51, 8.672, 16.23], [0.509, 1.046, 15.554], [9.853, 7.365, 19.47], [0.98, 8.849, 12.984], [3.171, 6.859, 16.582], [8.915, 1.956, 13.028], [3.176, 10.414, 17.948], [7.839, 5.367, 12.132]]}, "notes_on_the_results": {"known_limit": "Where our DFT code holds a lanthanide's 4f shell in the core, it uses pslibrary's PAW files with an added f projector. That projector was set by agreement with VASP, so a repeat in VASP isn't wholly independent. "}, "run_times": ["melt and quench of 2 cells with the learned potential PET-MAD, 64 runs (161 atoms): 2,515 to 6,656 s each on 4 vCPUs (AMD EPYC, Intel Xeon).", "r²SCAN relaxation in our DFT code, 128 runs (161 atoms): 128 to 1,848 s each on 16 vCPUs (AMD EPYC, Intel Xeon).", "HSE06 single point in our DFT code, 4 runs (161 atoms): 502 to 836 s each on 16 vCPUs (AMD EPYC, Intel Xeon)."]}